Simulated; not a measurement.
{"formula": "CoMnO4", "space_group": "P-1", "property": "relaxed structure and formation energy", "method": {"name": "r²SCAN+U (U = 2.3 eV on Co and 1.7 eV on Mn)", "program": "dft", "known_error": "On oxides and halides with a U in our tests, it missed measured formation enthalpies by 0.03 eV per atom and volumes by 1% on average. Its competing phases and elements may have used any of our builds. Put on one zero, their energies agreed within 0.13 meV per atom in nine of ten, but about one magnetic run in fifty ended in another state."}, "notes": ["A learned potential took the relaxation's first steps, and DFT finished it. No distortion of lower symmetry was looked for, except any that an order of spins or orbitals brings, so the crystal may be unstable against one.", "The hull is built from a list of measured and predicted phases of these elements, in the same method. Most of those were relaxed by a learned potential and then loosely by DFT, which in a few left the potential's cell as it was.", "The energies of the metals with a U, and of O₂, F₂ and Cl₂, each have a shift that is fitted to measured formation enthalpies.", "A label such as O1 counts that element's sites, in the structure's order.", "The formation energy is relative to Co's fitted energy, Mn's fitted energy and O₂'s fitted energy.", "Its gap is called direct or indirect in the zone of the magnetic cell, which is twice as large as the crystal's primitive cell and folds its bands.", "In our tests on oxides, the gap in r²SCAN with a U missed measured ones by 0.5 eV on average, and was about as often too wide as too narrow.", "r²SCAN+U can choose the wrong magnetic order, or give one to a crystal that really has none.", "With a U, an order of the d orbitals can distort a crystal far more than it really does."], "caution": "Some of these results are doubtful; see the notes after them.", "structure": {"cell": {"a": 2.861, "b": 4.279, "c": 4.375, "alpha": 89.84, "beta": 89.17, "gamma": 89.18}, "sites": [["Co", "1a", 0, 0, 0], ["Mn", "1h", 0.5, 0.5, 0.5], ["O", "2i", 0.0005, 0.2922, 0.6867], ["O", "2i", 0.4928, 0.797, 0.8189]], "relaxed_in": "r²SCAN+U (U = 2.3 eV on Co and 1.7 eV on Mn)", "before_relaxation": {"source": "a calculated one from the Materials Project", "space_group": "Imma", "cell": {"a": 5.873, "b": 6.228, "c": 6.156}, "sites": [["Co", "4c", 0.25, 0.25, 0.25], ["Mn", "4e", 0, 0.25, 0.7463], ["O", "8h", 0, 0.0608, 0.2606], ["O", "8i", 0.2447, 0.25, 0.9504]]}}, "values": {"formation_energy_eV_per_atom": -1.331, "energy_above_hull_meV_per_atom": 96, "band_gap_eV": 0.49, "gap_is_direct": true, "least_direct_gap_eV": 0.49, "density_g_per_cm3": 5.52, "volume_Å3_per_atom": 8.92, "magnetic_order": "antiferromagnetic", "kind_of_order_is_decided_in_this_method": true, "net_moment_μB_per_formula_unit": 0.0, "dimensions_of_bonding": 3, "is_polar": false, "nearest_neighbours_Å": {"Co–O": 1.82, "Mn–O": 1.87}, "neighbours": {"Co": "6 O (2 at 1.82, 2 at 1.85 and 2 at 1.89 Å) [CoO₆ octahedron, angles 79 to 101°]", "Mn": "6 O (4 at 1.87 and 2 at 1.89 Å) [MnO₆ octahedron, angles 80 to 100°]", "O1": "1 Co at 1.85 Å and 2 Mn at 1.87 Å", "O2": "2 Co at 1.82 and 1.89 Å and 1 Mn at 1.89 Å"}, "shortest_distances_of_other_pairs_Å": {"Co–Co": 2.86, "Mn–Mn": 2.86, "Co–Mn": 3.35}, "lowest_mixture_of_other_formulas": [{"formula": "MnO2", "space_group": "P4_2/mnm", "share_of_atoms": 0.5, "formation_energy_eV_per_atom": -1.836, "structure_is_from": "the Materials Project"}, {"formula": "Co3O4", "space_group": "Fd-3m", "share_of_atoms": 0.389, "formation_energy_eV_per_atom": -1.309, "structure_is_from": "the Materials Project"}, {"formula": "O2", "share_of_atoms": 0.111}], "energy_above_that_mixture_meV_per_atom": 96}, "notes_on_the_results": {"notes": ["The crystal's relaxation began in space group Imma with 12 atoms in the primitive cell, and didn't keep that symmetry.", "Through its 6 O, Co shares edges with 2 Co, and corners with 8 Mn. Through its 6 O, Mn shares edges with 2 Mn, and corners with 8 Co.", "Another structure of this formula, one from the Materials Project in space group Cmmm, lies 9 meV per atom above the crystal.", "The pattern of the opposed spins is in doubt, since the order that was lowest in rougher runs seems to lack a change of structure by which the ground state gained.", "Occupations of the d shells' natural orbitals, out of 1 for each spin, with U = 2.3 eV on Co and 1.7 eV on Mn: Co, majority 0.99 × 2, 0.98, 0.48, 0.47 and minority 0.99, 0.98, 0.46, 0.39, 0.35; Mn, majority 0.99, 0.98 × 2, 0.47 × 2 and minority 0.33, 0.32, 0.17, 0.16, 0.09.", "The electrons with a U may settle in several states, and this is the lowest that a search found in this cell. The orbitals with a U have less symmetry than the starting structure, and the atoms were free to follow."]}, "run_times": {"relaxation_and_ground_state": ["The learned potential PET-OMat, first guess at the structure, which DFT may not use (12 atoms): 7 s on 4 vCPUs (AMD EPYC).", "r²SCAN+U single point, 27 runs (12 atoms): from 7 s (256 k-points, light settings) to 95 s (96 k-points, spin-polarised) on 4 vCPUs (Intel Xeon), summing to 9.6 min.", "r²SCAN+U single point, 54 runs (spin-polarised): from 5 s (24 atoms, 32 k-points, light settings) to 77 s (24 atoms, 384 k-points) on 16 vCPUs, summing to 15 min.", "r²SCAN+U search for the lowest filling of the orbitals, 4 runs (spin-polarised, light settings): from 31 s (24 atoms, 12 k-points) to 4.6 min (12 atoms, 3×3×3 k-mesh) on 4 vCPUs (Intel Xeon), summing to 7.7 min.", "r²SCAN+U relaxation, 21 runs: from 8 s (12 atoms, 7×7×7 k-mesh, 8 steps) to 2.2 min (24 atoms, 196 k-points, spin-polarised, 10 steps) on 16 vCPUs, summing to 18 min.", "r²SCAN+U single point (12 atoms, 96 k-points, spin-polarised): 4.3 min on 4 vCPUs (Intel Xeon).", "r²SCAN+U single point with band energies, 2 runs (12 atoms, 378 k-points, spin-polarised): 12 s (bands at 7 k-points) and 25 s (bands at 594 k-points) on 16 vCPUs (Intel Xeon).", "Together these used 10 vCPU-hours."]}}